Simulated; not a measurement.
{"formula": "Tl2ErYSe4", "space_group": "P2/m", "property": "refractive index and optical absorption", "method": {"name": "r²SCAN+rVV10 by independent particles, moved to HSE06's gap, without excitons, local fields, phonons or spin–orbit coupling", "program": "our DFT code", "known_error": "We have no test with 4f electrons held in the core, and in our tests on 54 other crystals with direct gaps over 1.2 eV, it missed the refractive index measured below the gap by 3% on average."}, "notes": ["If p, d or f levels of Tl form a band edge, spin–orbit coupling mixes them, which can brighten a weak or forbidden transition, though not one that parity forbids. The 4f electrons of Er are held in the core, so every transition from or to them is missing, and the real crystal can absorb light below these onsets.", "The onsets share the error of HSE06's gap. In our tests on six semiconductors with 4f electrons in the core, HSE06's gap was narrower than the measured one, mostly an edge of absorption, by 0.35 eV on average and by up to 0.6.", "Coordinates of k are in the reciprocal axes of the conventional cell.", "The remaining notes are on the crystal's structure and ground state.", "Er is calculated as trivalent, with its 4f electrons held in the core, so their moment and levels are left out. Its PAW file is pslibrary's, regenerated with an added f projector that was set by agreement with VASP.", "The gap in r²SCAN+rVV10 is typically 20 to 30% too narrow, by our tests.", "With spin–orbit coupling a gap in r²SCAN+rVV10 is usually too narrow, so it needn't be nearer the real one than the gap without.", "The ground state's values with spin–orbit coupling are our DFT code's without it, plus the changes that VASP finds in r²SCAN, since our DFT code can't add it with our PAW files that hold 4f electrons in the core."], "caution": "Some of these results are doubtful; see the notes after them.", "structure": {"cell": {"a": 7.13, "b": 4.116, "c": 8.054, "beta": 107.15}, "sites": [["Tl", "1a", 0, 0, 0], ["Tl", "1e", 0.5, 0.5, 0], ["Er", "1f", 0, 0.5, 0.5], ["Y", "1g", 0.5, 0, 0.5], ["Se", "2m", 0.2322, 0, 0.7044], ["Se", "2n", 0.2622, 0.5, 0.2944]], "relaxed_in": "r²SCAN+rVV10", "starting_structure": "a calculated one from the Alexandria database"}, "values": {"refractive_index_at_long_wavelengths": 2.72, "electronic_permittivity": 7.37, "refractive_index_at_589_nm": 2.95, "refractive_index_at_589_nm_by_polarisation": {"along b": 2.91, "along a": 2.91, "perpendicular to the ab plane": 3.05}, "birefringence_at_long_wavelengths": 0.107, "birefringence_at_589_nm": 0.138, "abbe_number": null, "onset_of_direct_absorption_at_1_per_μm_eV": 2.98, "onset_above_band_gap_eV": 1.32, "onset_of_direct_absorption_at_10_per_μm_eV": 3.46, "direct_absorption_at_589_nm_per_μm": 0, "efficiency_of_an_ideal_solar_cell_0.5_μm_thick_by_direct_absorption_percent": 2.9}, "ground_state": {"method": "r²SCAN+rVV10", "program": "our DFT code", "energy_above_hull_meV_per_atom": 0, "magnetic_order_without_4f_moments": "none"}, "notes_on_the_results": {"notes": ["Every transition is moved up by 0.33 eV, which makes the least direct gap 1.85 eV, as in HSE06. The band gap in HSE06 is 1.66 eV, and without phonons nothing is absorbed between the two.", "The transition across r²SCAN+rVV10's least direct gap, at the zone-boundary point k = (0, 0, 0.5), is forbidden or nearly so: its Kane energy 2|p|²/m is under 0.01 eV. The first transition at that point whose mean Kane energy is 1 eV or more lies 1.13 eV higher.", "Direct absorption that is under 1 per μm, but can still matter in a thick piece, begins at the least direct gap of 1.85 eV.", "The polarisations' onsets lie close together: their spread, from where one reaches 1 per μm to where all do, is 0.07 eV.", "Up to 9 eV, the mean ε₂, smoothed by 0.1 eV, has peaks of 15 at 4.0 eV, 16 at 4.6 eV and 3.5 at 8.1 eV.", "The mean index rises by 0.2184 from 656 to 486 nm, for an Abbe number of 9.0, which doesn't count, since the crystal absorbs at or near those wavelengths.", "Sunlight (AM1.5G) offers 23.6 mA/cm² above the band gap of 1.66 eV, of which a film 500 nm thick on a mirror, with no reflection at its front, absorbs 2.4 by direct transitions. With only the radiative loss of a perfect absorber with that gap, a film's efficiency would be 2.9%.", "Spin–orbit coupling, which is left out, narrows the least direct gap by an estimated 0.05 eV, and may move the onsets by as much.", "The remaining notes are on the crystal's structure and ground state.", "The ground state's band edges weren't searched for again with spin–orbit coupling, so its gap with that may be too wide."]}, "run_times": {"this_property": ["Our DFT code, HSE06 single point with band energies (8 atoms, 72 k-points, bands at 4 k-points): 1.7 min on 16 vCPUs (AMD EPYC).", "Our DFT code, r²SCAN+rVV10 single point with independent-particle optics (8 atoms, 72 k-points, 107 bands, k·p interpolation between the k-points): 1.9 min on 4 vCPUs (Intel Xeon).", "Our DFT code, r²SCAN+rVV10 single point with independent-particle optics (8 atoms, 72 k-points, 1 k-point for the optics, 26 empty bands): 51 s on 4 vCPUs (Intel Xeon).", "Together these used 38 vCPU-minutes."]}}